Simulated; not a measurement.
{"formula": "SrCu2GeSe4", "space_group": "Ama2", "property": "spin–orbit splittings at the band edges", "method": {"name": "r²SCAN with spin–orbit coupling", "program": "dft", "known_error": "In our tests on 11 semiconductors with no atom heavier than tellurium, r²SCAN's split-off energies were typically 5% under the measured ones (in Carrier and Wei, arXiv:cond-mat/0403409), while its gaps are usually too narrow, and its spin splittings have had only one test against measurement (Sakano et al., arXiv:1205.3005)."}, "notes": ["The bands, and so the gap, were made self-consistent with spin–orbit coupling, with no atom moved.", "Coordinates of k are in the reciprocal axes of the conventional cell.", "The remaining notes are on the crystal's structure and ground state.", "r²SCAN puts Cu's and Ag's filled d levels too high, so such a compound's gap is typically 0.6 to 1.1 eV too narrow, and can close."], "caution": "Some of these results are doubtful; see the notes after them.", "values": {"r²SCAN_gap_without_the_coupling_eV": 0.92, "r²SCAN_gap_with_the_coupling_eV": 0.92, "valence_top_at": "zone-boundary point k = (0, 1, 0)", "conduction_bottom_at": "near k = (0, 0, 0.64)", "valence_spin_splitting_meV": 0, "valence_spin_splitting_coefficient_α_eV_Å": 0.08, "conduction_spin_splitting_meV": 0}, "structure": {"cell": {"a": 10.763, "b": 10.816, "c": 6.57}, "sites": [["Sr", "4a", 0, 0, 0], ["Cu", "8c", 0.1301, 0.2189, 0.4054], ["Ge", "4b", 0.25, 0.3536, 0.903], ["Se", "4b", 0.25, 0.0522, 0.2451], ["Se", "4b", 0.25, 0.3934, 0.2587], ["Se", "8c", 0.0765, 0.2471, 0.7589]], "relaxed_in": "r²SCAN", "starting_structure": "a calculated one from the Materials Project"}, "ground_state": {"method": "r²SCAN", "program": "dft", "energy_above_hull_meV_per_atom": 12, "magnetic_order": "none"}, "notes_on_the_results": {"notes": ["r²SCAN's gap with the coupling, 0.92 eV, is well under HSE06's with spin–orbit coupling, 1.70, which can make the spin splittings many times too large.", "Without the coupling, neither edge is a threefold level that lies clear of the other bands, so no split-off energy is given.", "Spins at the valence edge: the band's two branches lie within 1 meV of each other. Near the zone-boundary point k = (0, 1, 0) they part by 2αk, with a linear coefficient α of 0.08 eV Å along [1 0 0] and next to nothing across it. The spins circle round the point at right angles to k, in Rashba's pattern. Their component along any one axis makes up at most 80% of their squared length, with each direction of k weighted by its splitting squared. By the same measure, Rashba's pattern makes up 90%.", "Spins at the conduction edge: the band's two branches lie within 1 meV of each other. The edge is a valley away from the k-points at which time reversal makes them meet, so it has no linear coefficient."]}, "run_times": {"this_property": ["r²SCAN+SOC single point with band energies (16 atoms, 48 k-points, with a search for the band edges over many further k-points): 1.9 min on 16 vCPUs (AMD EPYC)."]}}